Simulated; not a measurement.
{"formula": "C18H15N3O", "space_group": "P2_1", "property": "Bader charges", "method": {"name": "r²SCAN+rVV10, with Bader's analysis of the density", "program": "our DFT code", "known_error": "In our tests on over 100 crystals, our DFT code's and VASP's mean charges of an element differed by 0.01 e in the median, and by about 0.3 e at most, in perchlorates, where our DFT code's match a calculation with all the electrons."}, "notes": ["Sites are numbered by element in the order of the structure's list, and are given only where an element's atoms differ by 0.05 e or more.", "A Bader charge is not an oxidation state: in a salt it's usually smaller, and in an alloy it also counts how the atoms share the space.", "Our own script averages the atoms' charges, and gives any maximum of the density on a bond between two like atoms of a non-metal or metalloid to those atoms.", "The remaining notes are on the crystal's structure and ground state.", "In a crystal of molecules, the gap in r²SCAN+rVV10 was typically 35 to 45% narrower than by G₀W₀ in our tests."], "structure": {"cell": {"a": 9.164, "b": 5.56, "c": 14.129, "beta": 104.61}, "sites": [["C", "2a", 0.018, 0, 0.4211], ["C", "2a", 0.0424, 0.0724, 0.1666], ["C", "2a", 0.0674, 0.6179, 0.3554], ["C", "2a", 0.0862, 0.0846, 0.6839], ["C", "2a", 0.1205, 0.825, 0.4083], ["C", "2a", 0.1357, 0.4675, 0.619], ["C", "2a", 0.1788, 0.028, 0.0107], ["C", "2a", 0.1882, 0.2596, 0.6714], ["C", "2a", 0.1911, 0.8501, 0.0823], ["C", "2a", 0.2473, 0.9948, 0.9346], ["C", "2a", 0.2743, 0.6415, 0.0772], ["C", "2a", 0.2868, 0.8566, 0.4538], ["C", "2a", 0.3277, 0.7838, 0.9274], ["C", "2a", 0.3405, 0.6082, 1.0009], ["C", "2a", 0.3971, 0.7447, 0.85], ["C", "2a", 0.4204, 0.9454, 0.3215], ["C", "2a", 0.4607, 0.7038, 0.7861], ["C", "2a", 0.4672, 0.1606, 0.289], ["H", "2a", -0.0067, 0.0398, 0.2279], ["H", "2a", 0.0469, 0.602, 0.8999], ["H", "2a", 0.0585, 0.161, 0.4628], ["H", "2a", 0.1269, 0.9212, 0.7237], ["H", "2a", 0.1158, 0.2308, 0.1813], ["H", "2a", 0.1168, 0.1921, 0.0138], ["H", "2a", 0.1469, 0.4809, 0.3465], ["H", "2a", 0.2148, 0.6043, 0.6092], ["H", "2a", 0.2376, 0.1338, 0.8796], ["H", "2a", 0.308, 0.2332, 0.7023], ["H", "2a", 0.2856, 0.507, 0.1342], ["H", "2a", 0.3068, 0.944, 0.525], ["H", "2a", 0.3445, 0.6835, 0.4621], ["H", "2a", 0.4032, 0.4454, 0.9969], ["H", "2a", 0.4252, 0.7598, 0.3002], ["O", "2a", 0.1268, 0.8616, 0.1582], ["N", "2a", 0.3607, 0.0095, 0.3954], ["N", "2a", 0.368, 0.2484, 0.4095], ["N", "2a", 0.432, 0.3418, 0.3455]], "relaxed_in": "r²SCAN+rVV10", "starting_structure": "a measured one from the Crystallography Open Database"}, "values": {"mean_charges_e": {"C": 0.09, "H": 0.07, "O": -1.16, "N": -0.53}, "charges_of_unlike_sites_e": {"C1": -0.05, "C2": 0.44, "C3": -0.03, "C4": -0.04, "C5": -0.03, "C6": -0.04, "C7": -0.03, "C8": -0.05, "C9": 0.53, "C10": -0.02, "C11": -0.02, "C12": 0.33, "C13": 0.08, "C14": -0.03, "C15": -0.21, "C16": 0.44, "C17": -0.15, "C18": 0.53, "H1": 0.07, "H2": 0.05, "H3": 0.07, "H4": 0.05, "H5": 0.03, "H6": 0.07, "H7": 0.07, "H8": 0.05, "H9": 0.07, "H10": 0.05, "H11": 0.07, "H12": 0.08, "H13": 0.09, "H14": 0.08, "H15": 0.18, "N1": -0.85, "N2": -0.11, "N3": -0.61}, "mean_basin_volumes_Å3": {"C": 10.8, "H": 6.3, "O": 14.6, "N": 13.1}}, "ground_state": {"method": "r²SCAN+rVV10", "program": "our DFT code", "energy_above_hull_meV_per_atom": 279, "magnetic_order": "none"}, "notes_on_the_results": {"notes": ["The remaining notes are on the crystal's structure and ground state.", "Its volume ends 6% smaller than in the measured structure from which it began. The calculation leaves out thermal and zero-point expansion."]}, "run_times": {"this_property": ["Our DFT code, r²SCAN+rVV10 single point with Bader charges (74 atoms, 60 k-points): 75 s on 16 vCPUs (Intel Xeon)."]}}